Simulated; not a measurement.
{"material": "amorphous SiO₂/largely crystalline HfO₂ with an oxide layer of 50% Ag and 50% Dy", "family": "dipole layers between amorphous silica and largely crystalline hafnia", "design": {"dopant": "Ag", "codopant": "Dy", "share": 50}, "added_cations_1e14_per_cm2": {"Ag": 3.63, "Dy": 3.63}, "method": "Learned potentials made this structure. NEP89 quenched the two films, and PET-MAD relaxed them, and then, with every mass set to 25 u, melted the middle of the stack at 5000 K, held it at 3200 K for 4.5 ps, cooled it to 1400 K in 9 ps and then to 100 K, and relaxed it. r²SCAN in our DFT code at 500 eV (PAW, Γ point, dipole correction) then relaxed it for up to 12 steps, towards 0.12 eV/Å. Atoms tagged 0 stayed where the potentials put them, and those tagged 2 moved as one body. The undoped stacks' and crystalline oxides' values were calculated beforehand in our DFT code, with the same PAW files. A threshold shift is the vacuum step of a blank, which is the same stack with a layer of HfO₂, less this stack's. The learned potential is poor for open 4f shells, so it melted Y in place of Dy, and only the DFT relaxation tells the two apart. There Dy is trivalent, with its 4f electrons held in the core, so their levels are left out of the gap.", "check_against_measurements": "This method missed its check: for six elements, differences between mean shifts were 0.32 V off, where 0.25 was allowed and predicting no change gives 0.44. That supports a large change's direction, and not its size. The other quantities are unchecked. No measured shift was compared for Ag. Measured with Dy alone, in other stacks: about −0.25 V from a 1 nm cap, of which an unknown share reached the interface (Van Elshocht et al., Journal of Vacuum Science and Technology B 27, 209, 2009).", "limits": "There is no silicon channel, gate metal or fixed charge, and the layer was put at the interface by hand. The potentials have no explicit long-range electrostatics. PET-MAD's energies favour large dipoles more than r²SCAN's do, so it probably exaggerates differences between layers. The slab's free faces can set its gap. The melt's height is fixed by an assumed volume for each oxide, which the added thickness mostly repeats.", "note": "This is one small glass. Its step scatters from glass to glass by 0.6 to 1.2 V, depending on the layer, so only the mean of many is a prediction. A state's shares are as our DFT code divides it among the atoms, and another division would give other shares.", "caution": "Some of these results are doubtful; see the notes after them.", "zero_of_the_shifts": "The blank only adds HfO₂ to HfO₂, which should shift nothing, yet its vacuum step lies 0.26 ± 0.05 V from that of the stack with no layer, for an unknown cause. So the zero of these shifts is unsure by about that much, and those from the blank were mostly more negative than the measured ones.", "threshold_shift_of_all_cells_V": {"mean": -0.834, "standard_error": 0.084, "cells": 120, "mean_from_the_stack_with_no_layer": -0.566}, "r2SCAN": {"vacuum_step_hafnia_less_silica_eV": -1.747, "slab_gap_eV": 3.462, "highest_filled_state_shares": {"O": 0.51, "Si": 0.03, "Hf": 0.0, "Dy": 0.0, "Ag": 0.46}, "lowest_empty_state_shares": {"O": 0.49, "Si": 0.04, "Hf": 0.06, "Dy": 0.03, "Ag": 0.38}, "threshold_shift_V": -0.082, "largest_force_left_eV_per_angstrom": 1.887, "dopants": {"Ag": {"effective_coordination_number": 3.48, "oxygen_bond_angstrom": 2.328, "share_of_its_oxygens_on_Si": 0.8, "share_of_its_oxygens_on_Hf": 0.27}, "Dy": {"effective_coordination_number": 5.17, "oxygen_bond_angstrom": 2.252, "share_of_its_oxygens_on_Si": 0.48, "share_of_its_oxygens_on_Hf": 0.67}}, "Si_O_Si_bridges": 42, "oxygens_on_one_Si": 12, "O_O_bonds": 0}, "structure_from_the_learned_potentials": {"cell_angstrom": [10.5, 10.5, 29.0], "elements": "O O Si O O Si O O O O Si Si O Si O O Si Si Si O Si O O O Si Si O O O O Si Si O O O O Si O O O O O Si O Si Si O Si O O O O Si O O O O O O O O Si O Si Si Si O O Si O O O O O Hf O O O O O O Hf Hf Hf Hf O Hf Hf O O O O O O O Hf O Hf O O O O O O Hf O Hf Hf O O Hf O Hf O O O O O Hf Hf Hf O O Hf O O O Hf O O O Hf Hf O O Hf O O O O Hf Hf O O Dy Ag Ag O O O O Dy O O O O Ag Dy Dy Ag", "tags": "1001110011011110011100101001010001101000000101000011000101100111111101012112212121111221111122222121122112221122212211111111222211122122121122221111111111111111", "positions_angstrom": [[1.373, 5.542, 12.105], [4.109, 6.675, 7.576], [1.584, 4.051, 8.1], [5.557, 9.089, 15.614], [7.018, 5.647, 11.464], [1.487, 4.18, 11.324], [2.352, 7.379, 5.823], [8.678, 5.124, 7.716], [3.676, 2.133, 10.029], [8.759, 3.43, 9.817], [1.629, 8.667, 6.544], [7.378, 4.875, 12.852], [0.437, 7.704, 13.842], [1.337, 9.166, 9.621], [4.446, 6.347, 11.05], [1.655, 8.47, 8.17], [7.398, 9.168, 8.632], [5.418, 0.224, 12.065], [4.766, 8.608, 14.283], [4.613, 1.623, 12.425], [3.836, 0.393, 6.401], [2.869, 3.189, 7.632], [5.553, 7.172, 13.903], [0.127, 3.354, 7.935], [5.121, 5.636, 14.523], [7.943, 5.652, 6.352], [7.91, 9.407, 5.532], [10.359, 9.836, 9.782], [6.96, 10.434, 7.712], [1.673, 8.184, 10.802], [5.672, 6.67, 7.996], [6.789, 10.482, 6.092], [5.194, 10.15, 5.851], [2.312, 10.481, 9.85], [0.524, 10.302, 13.645], [5.534, 3.272, 6.758], [9.145, 10.102, 10.851], [0.074, 8.82, 6.056], [6.182, 8.06, 8.692], [6.534, 6.389, 6.665], [7.602, 4.289, 5.48], [2.514, 9.981, 6.149], [3.943, 3.288, 6.402], [4.923, 10.387, 10.504], [9.007, 8.393, 6.258], [10.008, 9.034, 13.579], [3.984, 0.674, 8.007], [2.973, 6.073, 6.57], [8.116, 2.613, 7.383], [3.692, 1.853, 5.647], [0.204, 3.197, 11.617], [1.718, 4.31, 9.718], [9.042, 3.619, 8.231], [3.614, 4.779, 5.748], [7.008, 1.477, 5.447], [3.524, 5.426, 14.591], [8.846, 6.849, 5.706], [2.743, 3.373, 12.046], [8.208, 3.488, 12.435], [8.65, 8.45, 7.857], [5.913, 5.393, 8.964], [3.788, 0.604, 9.58], [9.193, 1.197, 11.227], [9.159, 2.82, 11.263], [4.129, 2.796, 11.424], [5.629, 5.375, 10.605], [8.198, 5.744, 13.974], [5.268, 3.84, 11.024], [7.038, 2.917, 6.217], [7.798, 9.673, 10.08], [1.665, 5.462, 7.321], [6.941, 0.315, 12.386], [0.515, 5.973, 23.546], [1.568, 6.265, 19.334], [2.77, 4.47, 19.431], [8.156, 7.714, 21.538], [5.435, 0.719, 21.733], [0.392, 3.022, 16.03], [8.2, 2.462, 23.492], [1.332, 8.894, 16.516], [0.51, 2.473, 23.552], [5.426, 9.429, 17.823], [2.928, 7.776, 19.46], [10.452, 5.772, 18.193], [5.406, 5.991, 17.985], [0.508, 9.476, 23.553], [6.908, 4.213, 23.119], [8.026, 7.702, 19.354], [9.238, 9.46, 19.858], [1.629, 9.288, 19.413], [4.118, 2.66, 16.328], [6.678, 2.323, 19.692], [8.156, 4.211, 21.534], [8.2, 9.459, 23.498], [5.435, 4.218, 21.729], [1.658, 7.724, 23.124], [0.185, 0.721, 21.736], [2.752, 0.519, 19.412], [2.906, 7.73, 21.537], [3.725, 2.53, 19.586], [6.452, 0.732, 17.638], [8.156, 0.71, 21.54], [5.435, 7.722, 21.731], [9.273, 2.489, 19.828], [5.135, 2.262, 17.912], [0.183, 7.723, 21.737], [4.32, 2.469, 22.019], [6.906, 7.714, 23.122], [3.96, 0.397, 17.867], [4.129, 7.739, 17.834], [1.656, 0.723, 23.127], [8.205, 5.958, 23.493], [9.571, 2.468, 22.021], [9.033, 4.273, 17.865], [5.759, 2.467, 23.546], [2.951, 9.475, 23.497], [6.811, 6.009, 19.508], [3.618, 4.906, 17.703], [7.699, 4.105, 19.448], [1.64, 7.468, 15.371], [10.234, 2.484, 17.949], [4.15, 9.441, 19.917], [6.753, 9.399, 19.398], [7.81, 0.685, 19.363], [2.906, 4.222, 21.533], [2.956, 5.974, 23.488], [2.953, 2.477, 23.495], [9.573, 5.968, 22.02], [5.831, 5.822, 15.973], [9.451, 7.537, 17.824], [4.137, 6.007, 19.913], [9.569, 9.47, 22.024], [6.904, 0.714, 23.124], [6.154, 4.068, 18.032], [5.762, 5.967, 23.543], [4.323, 5.97, 22.015], [9.323, 5.959, 19.916], [0.185, 4.218, 21.735], [1.128, 3.921, 18.468], [6.785, 7.684, 17.564], [1.66, 4.221, 23.122], [4.318, 9.471, 22.022], [5.758, 9.467, 23.55], [2.906, 0.728, 21.54], [0.005, 9.627, 17.995], [1.56, 0.874, 11.976], [0.315, 1.387, 14.842], [1.034, 5.851, 16.398], [4.706, 9.543, 12.976], [1.165, 1.151, 18.389], [8.83, 9.0, 14.719], [2.525, 4.003, 16.014], [9.34, 9.1, 12.102], [3.228, 8.12, 14.345], [9.072, 0.823, 17.743], [5.934, 4.562, 13.616], [9.595, 4.372, 14.91], [2.783, 7.094, 12.133], [7.438, 7.471, 15.402], [8.031, 0.741, 14.194]]}, "structure_after_r2SCAN": {"cell_angstrom": [10.5, 10.5, 29.0], "elements": "O O Si O O Si O O O O Si Si O Si O O Si Si Si O Si O O O Si Si O O O O Si Si O O O O Si O O O O O Si O Si Si O Si O O O O Si O O O O O O O O Si O Si Si Si O O Si O O O O O Hf O O O O O O Hf Hf Hf Hf O Hf Hf O O O O O O O Hf O Hf O O O O O O Hf O Hf Hf O O Hf O Hf O O O O O Hf Hf Hf O O Hf O O O Hf O O O Hf Hf O O Hf O O O O Hf Hf O O Dy Ag Ag O O O O Dy O O O O Ag Dy Dy Ag", "tags": "1001110011011110011100101001010001101000000101000011000101100111111101012112212121111221111122222121122112221122212211111111222211122122121122221111111111111111", "positions_angstrom": [[1.208, 5.363, 12.187], [4.109, 6.675, 7.576], [1.584, 4.051, 8.1], [5.655, 9.036, 15.209], [6.972, 5.487, 11.288], [1.465, 4.084, 11.294], [2.352, 7.379, 5.823], [8.678, 5.124, 7.716], [3.303, 1.904, 10.18], [8.774, 3.361, 9.804], [1.629, 8.667, 6.544], [7.366, 4.802, 12.696], [0.805, 7.537, 13.899], [1.423, 9.014, 9.669], [4.336, 6.188, 11.042], [1.655, 8.47, 8.17], [7.398, 9.168, 8.632], [5.57, 0.34, 12.008], [4.842, 8.586, 13.888], [4.623, 1.629, 12.419], [3.836, 0.393, 6.401], [2.869, 3.189, 7.632], [5.529, 7.123, 13.483], [0.127, 3.354, 7.935], [5.1, 5.64, 14.125], [7.943, 5.652, 6.352], [7.91, 9.407, 5.532], [10.577, 9.92, 9.911], [6.96, 10.434, 7.712], [1.428, 7.849, 10.712], [5.672, 6.67, 7.996], [6.789, 10.482, 6.092], [5.194, 10.15, 5.851], [2.715, 9.967, 9.977], [0.899, 10.043, 13.573], [5.534, 3.272, 6.758], [9.266, 10.005, 10.913], [0.074, 8.82, 6.056], [6.182, 8.06, 8.692], [6.534, 6.389, 6.665], [7.602, 4.289, 5.48], [2.514, 9.981, 6.149], [3.943, 3.288, 6.402], [5.222, 10.706, 10.376], [9.007, 8.393, 6.258], [10.313, 8.841, 13.595], [3.984, 0.674, 8.007], [2.973, 6.073, 6.57], [8.116, 2.613, 7.383], [3.692, 1.853, 5.647], [0.268, 3.002, 11.512], [1.751, 4.318, 9.721], [9.042, 3.619, 8.231], [3.614, 4.779, 5.748], [7.008, 1.477, 5.447], [3.466, 5.547, 14.265], [8.846, 6.849, 5.706], [2.749, 3.404, 12.112], [8.285, 3.457, 12.381], [8.65, 8.45, 7.857], [5.913, 5.393, 8.964], [3.87, 0.511, 9.588], [9.162, 1.101, 11.247], [9.182, 2.711, 11.226], [4.032, 2.71, 11.388], [5.524, 5.252, 10.544], [8.104, 5.788, 13.746], [5.104, 3.69, 10.761], [7.038, 2.917, 6.217], [7.953, 9.548, 10.088], [1.665, 5.462, 7.321], [7.019, 0.496, 12.535], [0.202, 5.817, 22.876], [1.214, 6.03, 18.814], [2.431, 4.303, 18.784], [7.842, 7.558, 20.867], [5.122, 0.562, 21.062], [0.255, 2.979, 15.44], [7.886, 2.306, 22.821], [1.299, 8.257, 16.812], [0.196, 2.317, 22.881], [5.11, 9.281, 17.343], [2.411, 7.674, 18.686], [10.175, 5.596, 17.542], [5.088, 5.802, 17.486], [0.195, 9.319, 22.882], [6.594, 4.057, 22.448], [7.688, 7.526, 18.769], [8.937, 9.287, 19.137], [1.233, 9.262, 18.974], [3.958, 2.443, 15.641], [6.371, 2.174, 19.079], [7.842, 4.055, 20.863], [7.886, 9.303, 22.827], [5.121, 4.062, 21.058], [1.344, 7.568, 22.453], [-0.128, 0.565, 21.065], [2.382, 0.382, 18.761], [2.592, 7.574, 20.866], [3.405, 2.355, 18.969], [6.131, 0.567, 17.072], [7.842, 0.554, 20.869], [5.121, 7.566, 21.06], [8.954, 2.292, 19.144], [4.822, 2.115, 17.308], [-0.131, 7.567, 21.066], [4.006, 2.313, 21.348], [6.592, 7.558, 22.452], [3.629, 0.256, 17.239], [3.72, 7.488, 17.004], [1.342, 0.567, 22.456], [7.891, 5.802, 22.822], [9.257, 2.312, 21.35], [8.742, 4.129, 17.184], [5.445, 2.311, 22.876], [2.638, 9.319, 22.826], [6.498, 5.799, 18.978], [3.328, 4.612, 17.049], [7.427, 3.941, 18.788], [2.101, 7.224, 15.45], [9.939, 2.354, 17.209], [3.805, 9.211, 19.182], [6.439, 9.314, 18.907], [7.512, 0.571, 18.724], [2.593, 4.065, 20.862], [2.643, 5.817, 22.817], [2.64, 2.32, 22.824], [9.259, 5.811, 21.35], [5.781, 5.781, 15.566], [8.963, 7.26, 17.082], [3.776, 5.894, 19.231], [9.255, 9.314, 21.353], [6.591, 0.557, 22.453], [5.86, 3.905, 17.43], [5.449, 5.811, 22.872], [4.01, 5.814, 21.344], [9.02, 5.812, 19.249], [-0.129, 4.062, 21.064], [0.704, 3.715, 18.053], [6.358, 7.558, 17.2], [1.347, 4.065, 22.451], [4.005, 9.315, 21.351], [5.444, 9.31, 22.879], [2.592, 0.571, 20.869], [-0.348, 9.447, 17.321], [1.68, 0.717, 11.877], [0.389, 1.258, 14.427], [0.999, 5.553, 15.894], [4.843, 9.496, 12.582], [0.829, 0.948, 17.65], [9.249, 8.873, 14.846], [2.406, 3.734, 15.177], [9.476, 9.012, 12.185], [3.286, 8.246, 14.121], [8.72, 0.696, 16.999], [5.867, 4.454, 13.341], [10.136, 4.853, 14.021], [2.652, 6.976, 12.106], [7.506, 7.406, 15.206], [7.694, 0.488, 14.618]]}, "notes_on_the_results": {"known_limit": "Where our DFT code holds a lanthanide's 4f shell in the core, it uses pslibrary's PAW files with an added f projector. That projector was set by agreement with VASP, so a repeat in VASP isn't wholly independent. "}, "run_times": ["melt and quench of 2 cells with the learned potential PET-MAD, 64 runs (160 atoms): 2,062 to 4,887 s each on 4 vCPUs (AMD EPYC, Intel Xeon).", "r²SCAN relaxation in our DFT code, 120 runs (160 atoms): 135 to 909 s each on 16 vCPUs (AMD EPYC, Intel Xeon).", "HSE06 single point in our DFT code, 3 runs (160 atoms): 547 to 818 s each on 16 vCPUs (AMD EPYC)."]}